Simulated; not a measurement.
{"formula": "Ag2In2Se3S", "space_group": "C2", "property": "point defect", "of": {"defect": "Cr on In's site"}, "method": {"name": "DD-RSH-CAM supercell at one k-point, with the atoms held where r²SCAN+rVV10 left them after a search in PBEsol, and corrected for its size", "program": "Our DFT code for the hybrid's energies, with VASP 6.6.1 for the search and the defect's orbitals, our DFT code for the band gap and the permittivities, and pydefect 0.10.1 for the correction", "known_error": "Only four levels of V to Ni in semiconductors were checked, which were 0.5 eV from measured ones on average and up to 1.2. Those checks against measurement, and any on this hybrid's levels in the notes, took its energies from VASP, and weren't repeated with our DFT code's, which are used here."}, "notes": ["Charges from +3 to −3 were calculated, in a supercell of 48 atoms whose images lie 11.3 Å apart. There, at one mean-value k-point, away from Γ, VASP relaxed 37 defect structures with PBEsol, and then, with r²SCAN+rVV10, the best at each charge that the defect held. A relaxation stops, often at its first step in the second functional, once it is predicted to gain under 4 meV more in the first or 8 meV in the second, and that gain is counted. One that runs out of steps may have up to 50 meV left. The size correction (after Kumagai and Oba) uses a static permittivity of 10.5 to 11.5 by axis.", "Where Cr has a partly filled d or f shell, its levels are less sure, since its structures and spins are r²SCAN's, and a hybrid too can misplace such a shell.", "Only the nearest neighbours are listed, so longer bonds may be left out.", "The remaining notes are on the crystal's structure and ground state.", "r²SCAN+rVV10 puts Cu's and Ag's filled d levels too high, so such a compound's gap is typically 0.6 to 1.1 eV too narrow, and can close."], "caution": "Some of these results are doubtful; see the notes after them.", "structure": {"cell": {"a": 13.032, "b": 6.131, "c": 5.966, "beta": 117.44}, "sites": [["Ag", "4c", 0.1118, 0, 0.8065], ["In", "4c", 0.1266, 0.5084, 0.3721], ["Se", "2a", 0, 0.7637, 0], ["Se", "4c", 0.2403, 0.2386, 0.2365], ["S", "2b", 0, 0.292, 0.5]], "relaxed_in": "r²SCAN+rVV10", "starting_structure": "a calculated one, made by putting other elements into a structure from the Materials Project or the Crystallography Open Database and relaxing it with the learned potential PET-OMat"}, "values": {"host_band_gap_eV": 1.55, "stable_charges": [0, -1], "transition_levels": [{"charges": "0/-1", "above_valence_band_eV": 0.93, "below_conduction_band_eV": 0.62}]}, "ground_state": {"method": "r²SCAN+rVV10", "program": "our DFT code", "energy_above_hull_meV_per_atom": 2, "magnetic_order": "none"}, "notes_on_the_results": {"notes": ["VASP then ran DD-RSH-CAM on four of the defect's structures and on the perfect cell, with the atoms held. Those are the states that were stable in r²SCAN or might become so, and the hybrid hasn't tested any other charge. The valence-band top is the perfect cell's highest level, moved by r²SCAN's step from its k-point to the true top, and the gap of 1.5 eV is DD-RSH-CAM's by our DFT code. DD-RSH-CAM's share of exact exchange falls from 100% at short range to 13% at long range, which is the inverse of the crystal's electronic permittivity, and is half way between at 0.4 Å. Our DFT code then ran each of VASP's DD-RSH-CAM supercells again, with its own PAW files, starting from VASP's spins, and sought no other spin. The hybrid's energies and forces, the potentials for its size corrections and the perfect cell's levels are all our DFT code's. VASP's runs give only the shapes and heights of the defect's orbitals, which decide whether a state counts, and the atoms' shares of the spin.", "As the Fermi level rises through the gap, the defect's charge goes from 0 to −1. (0/−1) lies 0.93 eV above the valence-band top and 0.62 eV below the conduction-band bottom. No positive state was found to be stable in the gap (though the crossing (+1/0) lies only 0.07 eV inside the valence band).", "Counting from the valence-band top, the study from r²SCAN+rVV10's energies, in HSE06's gap of 1.2 eV, has (+1/0) at 0.49 eV. That puts (+1/0) 0.67 eV below HSE06's conduction-band bottom.", "At a charge of 0, with three unpaired electrons and 88% of the atoms' spin on one Cr, it has 1 S at 2.29 Å and 3 Se at 2.44 Å, where In had 1 S at 2.50 Å and 3 Se at 2.59 Å. At a charge of −1, with four unpaired electrons and 96% of the atoms' spin on one Cr, it has 1 S at 2.33 Å and 3 Se at 2.46 to 2.53 Å, where In had 1 S at 2.50 Å and 3 Se at 2.59 Å.", "In DD-RSH-CAM some of the charge is in a band at a charge of +2, so that state is left out.", "At a charge of −1, DD-RSH-CAM leaves a force of 0.9 eV/Å, net of any in the perfect cell, on an atom, so that state might gain up to some tenths of an eV by relaxing."]}, "run_times": {"this_property": ["Our DFT code, r²SCAN DFPT permittivity and Born charges with their ground state (8 atoms, 200 k-points, further k-points of its own for the field's response): 90 s on 16 vCPUs (AMD EPYC).", "Our DFT code, RPA@r²SCAN dielectric matrix at one q-point with its ground state (8 atoms, 4 k-points, 883 empty bands, 150 eV screening cutoff): 19 s on 16 vCPUs (AMD EPYC).", "Our DFT code, DD-RSH-CAM single point (8 atoms, 75 k-points): 88 s on 16 vCPUs (AMD EPYC).", "Our DFT code, r²SCAN single point, 2 runs (8 atoms): 6 s (50 k-points) and 24 s (200 k-points) on 4 vCPUs (AMD EPYC).", "Our DFT code, r²SCAN single point with band energies (8 atoms, 135 k-points, bands at 179 k-points): 15 s on 16 vCPUs (AMD EPYC).", "Our DFT code, r²SCAN single point with band energies, 2 runs (8 atoms): 18 s (135 k-points, bands at 5 k-points) and 23 s (5×5×5 k-mesh, bands at 4 k-points) on 4 vCPUs (AMD EPYC).", "Our DFT code, HSE06 single point (8 atoms, 75 k-points): 78 s on 16 vCPUs (AMD EPYC).", "Our DFT code, r²SCAN DFPT Γ-point phonons, permittivity and Born charges with their ground state (8 atoms, 200 k-points, further k-points of its own for the field's response): 2.3 min on 16 vCPUs (AMD EPYC).", "pydefect, finite-size charge corrections, 45 runs: 2 to 4 s each on 4 vCPUs (AMD EPYC), summing to 2.1 min.", "Our DFT code, DD-RSH-CAM single point of a supercell, 5 runs (48 atoms, 1 k-point): from 2.6 min to 37 min (spin-polarised) on 4 vCPUs (Intel Xeon), summing to 2.1 h.", "Its runs, timed or not, include those on the perfect crystal, and the semilocal search for the defect's structures."]}}